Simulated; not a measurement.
{"property": "capture of carriers at a defect's level", "host": "monoclinic HfO₂", "formula": "HfO2", "space_group": "P2_1/c", "defect": "La on a site of Hf next to an interstitial Li", "symbol": "La_Hf–Li_i", "level": "(+2/+1)", "series": ["Capture at the levels of La_Hf–Li_i in monoclinic HfO₂", "Capture at the (+2/+1) level of La_Hf in monoclinic HfO₂, alone and with a neighbouring defect", "Capture at the (+2/+1) level of Li_i in monoclinic HfO₂, alone and with a neighbouring defect"], "method": "Every value is calculated by DFT, and not measured, in our plane-wave PAW DFT code. Each is under its method's name: the screened hybrid HSE06; DD-r²SCAN, which is r²SCAN with a share of 1/ε∞ = 0.22 of unscreened exact exchange; the middle-range hybrid HISS; or plain r²SCAN, whose gap is too narrow. The cell has 144 sites, on r²SCAN's lattice, with one mean-value k-point and smooth cutoffs centred on 510 eV (HSE06 and HISS) and 540 eV (DD-r²SCAN and r²SCAN). Each charge's start came from a search of many sites, shapes and spins in r²SCAN and HSE06, on an earlier build. HSE06 relaxed those starts. To find two states that a downhill path joins, one charge's structure is then given the other charge and relaxed. Each method relaxed both states at those spins, and followed each along the line through the minima, with closed shells kept unpolarised. Lower electronic states were searched for at both minima's structures, and not at the other points. The points take a looser SCF tolerance than the default, which moved a test's energy by under 0.2 meV. Where the carrier leaves its orbital on the defect, the difference of the two curves is extended as a straight line. Levels have Kumagai and Oba's correction (Phys. Rev. B 89, 195205), and count from that method's own band edges. The ions beyond the cell are added, as a second vibration that a point charge displaces, to the relaxation energies, Huang–Rhys factors, light, barriers and cross-sections. Cross-sections follow Alkauskas, Yan and Van de Walle (Phys. Rev. B 90, 075202), on each method's anharmonic curves. All take HSE06's electron–phonon coupling with the bands within 26 meV of the edge, uncorrected for the cell's charge, and a point charge's Sommerfeld factor at HSE06's harmonic mean mass. That analysis is by our own code. There is no spin–orbit coupling, dispersion term, vibrational entropy or narrowing of the gap by vibrations.", "lab_check": {"result": "This kind missed most of the marks that were set before it was compared with measurements. Only its levels passed. The figures are HSE06's, mostly for Si, Ge and GaN, and no gate oxide or silicon nitride was checked.", "levels": "Passed in HSE06 and DD-r²SCAN, and missed in the other two. 55 of 57 were found, and missed by 0.13 eV on average (10% of the gap), and by up to 0.67. DD-r²SCAN's missed by 0.13, HISS's by 0.18 and r²SCAN's by 0.28. Differences within a host missed by 0.14 eV, which is 90% of their mean size, though those over 0.2 eV had the right sign in 93% of pairs. The only three in oxides (Ga₂O₃ and ZnO) were all about 0.4 eV too shallow (34 to 71% of their depth). HSE06's gaps of GaN and AlN are 8% too narrow, and the other hybrids' 5 to 16% too wide. Oxides' gaps may be further off.", "relaxation_energies": "Missed. 20 were too large by 0.17 eV on average (53% of the measured mean), as an offset and not a factor, and the other hybrids' were larger still. In GaN about 0.07 eV of that comes from how the measured ones are defined. Changes within a host were good to 28%, and those over 0.1 eV had the right sign in 96% of pairs. Ten phonon energies were 37% too low, largely as they leave out the ions beyond the cell.", "light": "Missed. All 16 energies were too low, by 0.45 eV on average (17%; DD-r²SCAN's missed by 12% and HISS's by 11%) and by up to 1.3 in ZnO, though changes over 0.2 eV within a host all had the right sign. Ten widths in GaN were within 11% on average, but their order was unreliable.", "cross_sections": "Missed badly. 30 of 44 got a value. The 16 that release under three times their relaxation energy were off by a median factor of 10, and by up to 10⁵. The other 14 were off by a median factor of about 6,000, and by up to 10¹⁰ or more, nearly all too low, as were all 7 at attractive centres.", "barriers": "Missed. The cross-sections' own had a value for only 11, which missed by 0.02 eV on average, or as much as their size. Of the 16 classical barriers on the curves, 8 were under 0.1 eV, and the rest were 0.12 to 2.3 eV. So a high barrier or a small cross-section here doesn't show that the real capture is slow."}, "known_error": "A random sample, of 69 levels of 25 defects, was repeated in HSE06 in a cell about twice as large, at one k-point. In gaps over 2 eV the levels moved by 0.3% of the gap on average, the relaxation energies by 1.5% of their mean and the barriers by 5% of theirs. In narrower gaps those were 1.3%, 7% and 27%, the last mostly in a few cases. Cross-sections typically moved under twofold, but at worst by over 10⁵ (in Ge). By the later, fuller set of those repeats, about one in nine distances between the minima, and one in seven Huang–Rhys factors, moved by 10% or more. Searching 26 crossings in all coordinates changed their barriers by about 20% of their mean, and lowered 5 by over 0.1 eV. In a small cell, VASP's HSE06 repeated 172 sums of the two relaxation energies to 0.3% of their mean in the wider gaps, and to 0.5% in the narrower. In one more it ended in another electronic state, and was 55% higher. A barrier that rests on an extended curve is rough. Searching 61 defects again, with three times the random moves, found a lower state at 7 of their 183 stable charges (4%).", "definitions": "Q is the mass-weighted distance along the straight line from the higher charge's minimum (x = 0) to the lower's (x = 1). A charge's relaxation energy is its energy at the other's structure above its own minimum. Its phonon energy is from the cell's curvature along Q about that minimum, and its Huang–Rhys factor counts the phonons in its relaxation. A barrier on the curves is the least classical energy at which the two states meet, with the carrier at its band's edge. Tunnelling or a crossing off the line can make a real activation energy far lower, and a repulsive centre's field adds to it. Marcus's is (released − λ)²/4λ, for the mean relaxation energy λ, where the two are within twofold. A capture is inverted if it releases more than the final charge's relaxation energy. Light's energies are vertical ones, between the level and that band's edge. They're given where they lie in the gap and both charges keep the carrier on the defect, and don't show that it glows. A width is at half height, for a Gaussian. It takes one vibration along the line for all those in the cell, and so is narrower than they would give wherever soft and stiff ones both take part. A cross-section is for direct capture by many phonons alone, into one final structure, and is the coefficient over √(3kT/m), with the density-of-states mass. It leaves out capture through excited or hydrogen-like states, other vibrations, Auger capture and light, so a real one can be far larger. The carrier is taken to be in its band, though many oxides trap holes by themselves. A host's atom between the sites, with an empty site beside it, has sometimes just swung aside by about 1 Å, with its bonds whole. A small v is a vacancy.", "notes_with_values_in_HSE06_unless_they_name_another_method": ["In this host HSE06 traps a hole with no defect, about 0.11 eV from its band's edge. So a defect binds one only by as much as its level is deeper than that.", "Some of these results are doubtful; see the notes after them."], "band_gap_eV": {"HSE06": 5.72, "DD-r²SCAN": 6.58, "HISS": 6.58, "r²SCAN": 4.59}, "level_above_valence_band_eV": {"HSE06": 0.26, "DD-r²SCAN": 0.75, "HISS": 0.78}, "distance_between_the_minima_u½Å": {"HSE06": 3.27, "DD-r²SCAN": 3.45, "HISS": 3.59}, "longest_move_of_an_atom_Å": {"HSE06": 0.14, "DD-r²SCAN": 0.15, "HISS": 0.15}, "part_of_each_relaxation_energy_from_ions_beyond_the_cell_eV": 0.28, "states": [{"charge": 2, "net_spin_μB": 2, "structure_in_HSE06": "One Li lies between the sites, with 4 O at 1.82 to 2.02 Å and 3 Hf at 2.58 to 2.75 Å. One La lies on a 7-fold site of Hf, with 7 O at 2.23 to 2.46 Å. Those two atoms are 3.76 Å apart.", "relaxation_is_a_rough_one_from_an_extended_curve_in": "HSE06, DD-r²SCAN and HISS", "relaxation_energy_eV": {"HSE06": 1.04, "DD-r²SCAN": 1.24, "HISS": 1.34}, "phonon_energy_meV": {"HSE06": 25, "DD-r²SCAN": 26, "HISS": 27}, "Huang_Rhys_factor": {"HSE06": 34.0, "DD-r²SCAN": 40.0, "HISS": 43.0}}, {"charge": 1, "net_spin_μB": 1, "structure_in_HSE06": "One Li lies between the sites, with 4 O at 1.82 to 2.02 Å and 3 Hf at 2.58 to 2.75 Å. One La lies on a 7-fold site of Hf, with 7 O at 2.23 to 2.46 Å. Those two atoms are 3.77 Å apart.", "relaxation_energy_eV": {"HSE06": 1.27, "DD-r²SCAN": 1.38, "HISS": 1.48}, "phonon_energy_meV": {"HSE06": 29, "DD-r²SCAN": 29, "HISS": 29}, "Huang_Rhys_factor": {"HSE06": 38.0, "DD-r²SCAN": 42.0, "HISS": 45.0}}], "electron_capture": {"reaction": "La_Hf–Li_i(+2) + e⁻ → La_Hf–Li_i(+1)", "centre": "attractive", "energy_released_eV": {"HSE06": 5.46, "DD-r²SCAN": 5.83, "HISS": 5.8}, "barrier_rests_on_an_extended_curve_in": "HSE06, DD-r²SCAN and HISS", "barrier_on_the_curves_eV": {"HSE06": "over 2.5", "DD-r²SCAN": "over 2.5", "HISS": "over 2.5"}, "Marcus's_barrier_eV": {"HSE06": "over 2.5", "DD-r²SCAN": "over 2.5", "HISS": "over 2.5"}, "emitted_light_eV": {"HSE06": 4.18, "DD-r²SCAN": 4.45, "HISS": 4.32}, "its_width_at_0_K_eV": {"HSE06": 0.54, "DD-r²SCAN": 0.55, "HISS": 0.56}, "doubts_on_the_cross_section": "In HSE06 the capture releases over three times its relaxation energy, where one vibration gives far too little, and other routes usually take over. An attractive centre often captures much faster through its hydrogen-like states.", "direct_multiphonon_cross_section_at_300_K_cm²": {"HSE06": "under 1e-24", "DD-r²SCAN": "under 1e-24", "HISS": "under 1e-24"}, "in_HSE06": {"coupling_eV_per_u½Å": 0.017, "coupling_taken_at": "La_Hf–Li_i(+2)", "Sommerfeld_factor_at_300_K": 21.0}}, "hole_capture": {"reaction": "La_Hf–Li_i(+1) + h⁺ → La_Hf–Li_i(+2)", "centre": "repulsive", "energy_released_eV": {"HSE06": 0.26, "DD-r²SCAN": 0.75, "HISS": 0.78}, "barrier_rests_on_an_extended_curve_in": "HSE06, DD-r²SCAN and HISS", "barrier_on_the_curves_eV": {"DD-r²SCAN": 0.05, "HISS": 0.07}, "Marcus's_barrier_eV": {"HSE06": 0.17, "DD-r²SCAN": 0.06, "HISS": 0.07}, "absorbed_light_that_frees_the_carrier_eV": {"HSE06": 1.54, "DD-r²SCAN": 2.13, "HISS": 2.25}, "direct_multiphonon_cross_section_at_300_K_cm²": {"HSE06": 4.5e-19, "DD-r²SCAN": 3.1e-17, "HISS": 1.7e-17}, "its_range_among_the_hybrids_in_decades": 1.8, "in_HSE06": {"coupling_eV_per_u½Å": 0.059, "coupling_taken_at": "La_Hf–Li_i(+2)", "Sommerfeld_factor_at_300_K": 0.0014, "coefficient_at_300_K_cm³_per_s": 3e-12, "cross_section_cm²": {"150 K": 3e-21, "450 K": 4.4e-18}, "its_activation_energy_near_300_K_eV": 0.16}}, "agreement_between_methods": {"the_level_lies": {"in the gap's lower half": "HSE06, DD-r²SCAN and HISS"}, "the_lower_barrier_on_the_curves_is": {"the hole's": "HSE06, DD-r²SCAN and HISS"}, "the_electron's_capture_is": {"inverted": "HSE06, DD-r²SCAN and HISS"}, "the_hole's_capture_is": {"not inverted": "HSE06, DD-r²SCAN and HISS"}, "range_of_λ_among_the_hybrids_as_percent_of_its_mean": 20}, "atoms_in_HSE06": {"orbital_that_takes_the_carrier": "By Löwdin's projections at x = 0.5 and one k-point, which can make like atoms differ, it has 57% on O15 (mostly p), 6% on O19 (mostly p) and 6% on O6 (mostly p), and 19% on the half of the atoms that is furthest from the defect.", "bonds_and_near_distances_that_change_most_Å_from_+2_to_+1": ["Hf2–O15 2.203 → 2.066", "O16–Hf2 2.143 → 2.279", "Hf1–O15 2.283 → 2.153", "O15–Hf3 2.134 → 2.017", "O17–Hf3 2.161 → 2.245", "O13–La1 3.342 → 3.423"], "columns": "atom | place at x = 0, in Å from the defect's middle | move to x = 1, in Å | moments at x = 0 and 1, in μB | Bader charges likewise", "nearest_atoms": ["Li1 | -0.87 -1.44 -0.84 | 0.00 0.00 0.00 | 0.00 0.00 | 0.87 0.87", "La1 | 0.87 1.44 0.84 | 0.00 0.02 -0.03 | 0.03 0.02 | 2.21 2.20", "O1 | -0.22 -0.35 -2.14 | 0.00 0.00 0.00 | 0.00 0.00 | -1.41 -1.42", "O2 | 0.26 -2.85 -1.12 | 0.00 0.00 0.00 | 0.00 0.00 | -1.41 -1.42", "O3 | -2.48 -2.35 -0.19 | 0.00 0.00 0.00 | 0.01 0.01 | -1.45 -1.46", "O4 | -1.17 0.26 0.22 | 0.00 0.00 0.01 | 0.33 0.34 | -1.20 -1.19", "O5 | -0.20 3.27 1.52 | 0.01 0.01 0.01 | 0.00 0.00 | -1.34 -1.34", "O6 | 1.94 -0.02 2.36 | -0.12 0.01 -0.05 | 0.06 0.00 | -1.36 -1.39", "O7 | 0.21 2.26 -1.28 | 0.00 0.00 -0.04 | 0.01 0.00 | -1.34 -1.35", "O8 | 2.23 -0.08 -0.48 | 0.00 0.01 -0.01 | 0.00 0.00 | -1.39 -1.40", "O9 | 2.18 2.72 2.49 | 0.03 -0.02 -0.01 | 0.01 0.00 | -1.39 -1.40", "O10 | 2.64 2.75 -0.28 | 0.01 0.01 -0.01 | 0.00 0.00 | -1.40 -1.40", "O11 | -0.09 -2.01 1.47 | -0.03 -0.03 0.01 | 0.01 0.01 | -1.39 -1.38", "O12 | -2.06 -2.52 -2.80 | 0.00 0.00 0.01 | 0.00 0.00 | -1.42 -1.42", "O13 | -0.99 -0.22 3.07 | -0.03 -0.03 0.02 | 0.00 0.00 | -1.37 -1.37", "Hf1 | 3.32 -1.06 1.13 | 0.00 0.05 0.07 | 0.00 0.00 | 2.77 2.77", "Hf2 | 2.77 1.28 3.87 | 0.07 -0.11 -0.06 | 0.00 0.00 | 2.77 2.77", "O14 | 4.45 0.52 0.51 | 0.00 0.02 -0.03 | 0.03 0.00 | -1.34 -1.36", "O15 | 4.18 -0.22 3.07 | -0.09 -0.08 0.01 | 0.75 0.00 | -0.85 -1.35", "O16 | 1.72 2.74 5.04 | 0.00 0.00 -0.01 | 0.00 0.00 | -1.40 -1.40", "O17 | 6.89 -2.49 5.00 | -0.02 0.02 0.00 | 0.00 0.00 | -1.40 -1.41", "O18 | 4.55 2.25 4.05 | 0.00 0.03 0.02 | 0.03 0.00 | -1.34 -1.36", "Hf3 | 5.87 -1.49 3.38 | -0.12 0.07 -0.01 | 0.01 0.00 | 2.76 2.77", "O19 | 4.53 -2.84 4.09 | 0.03 -0.08 -0.01 | 0.04 0.00 | -1.34 -1.36"]}, "curves_in_HSE06": {"columns": "x | Q in u½Å | the cell's energy in eV above its own minimum, of La_Hf–Li_i(+2) | of La_Hf–Li_i(+1). Brackets mark a point that the curve leaves out, as one charge's electrons are changing their state there or before it, and a dash one that wasn't obtained.", "points": ["-1.71 | -5.61 | 2.604 | –", "-1.27 | -4.14 | 1.404 | –", "-0.84 | -2.75 | 0.607 | –", "-0.43 | -1.40 | 0.155 | (1.722)", "0.00 | 0.00 | 0.000 | 0.990", "0.25 | 0.82 | 0.049 | 0.565", "0.50 | 1.64 | 0.182 | 0.255", "0.75 | 2.46 | (0.352) | 0.065", "1.00 | 3.27 | (0.447) | 0.000", "1.37 | 4.48 | (0.600) | 0.147", "1.74 | 5.71 | (1.039) | 0.610", "2.11 | 6.92 | – | 1.411", "2.50 | 8.17 | – | 2.612"]}, "host_crystal": {"primitive_cell_Å": ["5.1136 0.0000 -0.0068", "0.0000 5.1816 0.0000", "-0.8647 0.0000 5.2237"], "supercell_matrix": [[-1, 2, -1], [1, 2, 1], [2, -1, -1]], "nearest_image_Å": 12.4, "means_over_directions_in_r²SCAN": {"optical_permittivity": 4.55, "static_permittivity": 17.6, "mean_longitudinal_optical_phonon_meV": 83}, "masses_of_one_band_and_valley_in_HSE06": {"electron": {"density_of_states": 1.6, "harmonic_mean": 1.3}, "hole": {"density_of_states": 3.1, "harmonic_mean": 2.7}}}, "notes_on_the_results": {"notes_with_values_in_HSE06_unless_they_name_another_method": ["When the search's La_Hf–Li_i(+2), which is 0.08 eV above the lowest, was given an electron, it relaxed to a state 0.13 eV above the lowest La_Hf–Li_i(+1).", "In r²SCAN a carrier spread over the cell on relaxing, so there are no values.", "With no defect, this host traps two holes in HSE06 as an O–O bond, and this level is little deeper than that, if at all. "]}, "run_times": ["HSE06 relaxation and search for lower electronic states in our DFT code, 4 runs (145 atoms): 35 to 77 s each on one H100.", "HSE06 in our DFT code: both charges' relaxations, the points of both curves, and the searches for lower electronic states (145 atoms): 291 s on one H100.", "HSE06 relaxation of the perfect supercell, and band edges in the primitive cell, in our DFT code (144 atoms): 19 s on one H200.", "HSE06 electron–phonon couplings with the band edges in our DFT code (145 atoms): 136 s on one H100.", "DD-r²SCAN in our DFT code: both charges' relaxations, the points of both curves, and the searches for lower electronic states (145 atoms): 392 s on one H100.", "DD-r²SCAN relaxation of the perfect supercell, and band edges in the primitive cell, in our DFT code (144 atoms): 17 s on one H200.", "HISS in our DFT code: both charges' relaxations, the points of both curves, and the searches for lower electronic states (145 atoms): 443 s on one H100.", "HISS relaxation of the perfect supercell, and band edges in the primitive cell, in our DFT code (144 atoms): 49 s on one H200.", "r²SCAN in our DFT code: both charges' relaxations, the points of both curves, and the searches for lower electronic states (145 atoms): 1,535 s on 32 vCPUs (AMD EPYC 9755).", "r²SCAN relaxation of the perfect supercell, and band edges in the primitive cell, in our DFT code (144 atoms): 20 s on 32 vCPUs (AMD EPYC)."]}